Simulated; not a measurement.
{"formula": "Na2TlAgBr6", "space_group": "R3", "property": "Bader charges", "method": {"name": "r²SCAN+rVV10, with Bader's analysis of the density", "program": "our DFT code", "known_error": "In our tests on over 100 crystals, our DFT code's and VASP's mean charges of an element differed by 0.01 e in the median, and by about 0.3 e at most, in perchlorates, where our DFT code's match a calculation with all the electrons."}, "notes": ["A Bader charge is not an oxidation state: in a salt it's usually smaller, and in an alloy it also counts how the atoms share the space.", "Our own script averages the atoms' charges, and gives any maximum of the density on a bond between two like atoms of a non-metal or metalloid to those atoms.", "The values leave out spin–orbit coupling.", "The remaining notes are on the crystal's structure and ground state.", "r²SCAN+rVV10 puts Cu's and Ag's filled d levels too high, so such a compound's gap is typically 1 to 2 eV too narrow, and can close."], "values": {"mean_charges_e": {"Na": 0.87, "Tl": 1.12, "Ag": 0.57, "Br": -0.57}, "mean_basin_volumes_Å3": {"Na": 9.6, "Tl": 20.2, "Ag": 19.6, "Br": 37.8}}, "structure": {"cell": {"a": 7.198, "c": 19.263}, "sites": [["Na", "3a", 0, 0, 0], ["Na", "3a", 0, 0, 0.4949], ["Tl", "3a", 0, 0, 0.6904], ["Ag", "3a", 0, 0, 0.1958], ["Br", "9b", 0.0348, 0.6841, 0.2667], ["Br", "9b", 0.04, 0.3408, 0.7681]], "relaxed_in": "r²SCAN+rVV10", "starting_structure": "a calculated one from the Alexandria database"}, "ground_state": {"method": "r²SCAN+rVV10", "program": "our DFT code", "energy_above_hull_meV_per_atom": 13, "magnetic_order": "none"}, "run_times": {"this_property": ["Our DFT code, r²SCAN+rVV10 single point with Bader charges (10 atoms, 162 k-points): 52 s on 4 vCPUs (Intel Xeon)."]}}